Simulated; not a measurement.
{"formula": "WMo2Te4Se2", "space_group": "P-6m2", "property": "spin–orbit splittings at the band edges", "method": {"name": "r²SCAN with spin–orbit coupling", "program": "dft", "known_error": "In our tests on 11 semiconductors with no atom heavier than tellurium, r²SCAN's split-off energies were typically 5% under the measured ones (in Carrier and Wei, arXiv:cond-mat/0403409), while its gaps are usually too narrow, and its spin splittings have had only one test against measurement (Sakano et al., arXiv:1205.3005)."}, "notes": ["The bands, and so the gap, were made self-consistent with spin–orbit coupling, with no atom moved.", "The remaining notes are on the crystal's structure and ground state.", "Without spin–orbit coupling, a narrow gap in r²SCAN+rVV10 of a compound of Sb, Te, Hg or Tl can be too wide as well as too narrow.", "With spin–orbit coupling a gap in r²SCAN+rVV10 is usually too narrow, so it needn't be nearer the real one than the gap without."], "structure": {"cell": {"a": 3.451, "c": 21.523}, "sites": [["W", "1a", 0, 0, 0], ["Mo", "2h", "1/3", "2/3", 0.3167], ["Te", "2g", 0, 0, 0.2317], ["Te", "2g", 0, 0, 0.4017], ["Se", "2h", "1/3", "2/3", 0.0751]], "relaxed_in": "r²SCAN+rVV10", "starting_structure": "a calculated one from the Alexandria database"}, "values": {"r²SCAN_gap_without_the_coupling_eV": 0.61, "r²SCAN_gap_with_the_coupling_eV": 0.48, "valence_top_at": "H", "conduction_bottom_at": "H", "valence_spin_splitting_meV": 210, "conduction_spin_splitting_meV": 19}, "ground_state": {"method": "r²SCAN+rVV10", "program": "dft", "energy_above_hull_meV_per_atom": 42, "magnetic_order": "none"}, "notes_on_the_results": {"notes": ["Without the coupling, neither edge is a threefold level that lies clear of the other bands, so no split-off energy is given.", "Spins at the valence edge: the next level's spin isn't opposed to the edge's. The edge and the nearest level with an opposed spin lie 206 meV apart, with their spins along [0 0 1]. The edge is a valley away from the k-points at which time reversal makes them meet, so it has no linear coefficient.", "Spins at the conduction edge: the band's two branches lie 19 meV apart, with their spins along [0 0 1]. The edge is a valley away from the k-points at which time reversal makes them meet, so it has no linear coefficient."]}, "run_times": {"this_property": ["r²SCAN single point, 2 runs (9 atoms): 18 s (98 k-points) and 24 s (242 k-points) on 4 vCPUs (AMD EPYC).", "r²SCAN single point with band energies, 2 runs (9 atoms, 162 k-points): 36 s (bands at 79 k-points) and 46 s (bands at 18 k-points) on 4 vCPUs (AMD EPYC).", "r²SCAN+SOC single point with band energies (9 atoms, 128 k-points, with a search for the band edges over many further k-points): 39 s on 16 vCPUs (AMD EPYC).", "Together these used 19 vCPU-minutes."]}}